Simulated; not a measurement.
{"material": "amorphous P₀.₈Si₀.₂O₂.₀₆N₀.₂₃ on GaN", "family": "amorphous insulators on GaN and silicon carbide", "design": {"channel": "GaN", "host": "P", "guest": "Si", "share": 0.2, "nitrogen": 0.1}, "what": "one cell of amorphous P₀.₈Si₀.₂O₂.₀₆N₀.₂₃", "formula": "N8O72P28Si7", "method": "Quenched from the melt with the learned potential PET-MAD, which also gave the vibrations, and relaxed with its cell in r²SCAN (our DFT code). The gap with vibrations is from one snapshot, so its difference from the gap at rest is noisy. A gap is at Γ. It passes over one filled level for every 20 anions, and up to as many empty ones that are spread over fewer than ten atoms. The optical permittivity is from r²SCAN in VASP.", "check_against_measurements": {"summary": "Barriers for holes were compared with 18 photoemission values from three groups, mostly of simple oxides on GaN. A change of insulator within one group's values was 0.63 eV off, against 1.03 eV for predicting no change, but among the metal oxides alone it was hardly better than predicting no change. Barriers for electrons failed the same check (1.6 eV off, no better than no change), and oxynitrides, the interface's own dipole and the other properties are unchecked.", "properties": {"barrier for holes": {"bar": "missed, with an error in a change of 0.63 eV, where 0.5 was allowed and predicting no change gives 1.03", "least_change_taken_as_resolved": "0.65 eV"}}, "failed": {"barrier for electrons": "an error in a change of 1.63 eV, against a bar of 0.50 and 1.60 for predicting no change"}}, "known_limit": "Against 12 measured cases on GaN and SiC, ten of this method's conduction edges were within about 0.8 eV, as often high as low. MgO's was about 3 eV too low, and that of an oxide of Al and Ti 1.5 eV too high. So a change in the barrier for electrons between insulators was no better than predicting none.", "caveats": ["By our own rule, a cell is partly crystallised if its cations' strongest Bragg peak is over half a perfect crystal's. Glassy ones have 0.15 to 0.4 of it, and some lie between.", "The hybrid's gaps of these glasses can miss those of real films by about 2 eV either way. Silica's is 9.9 eV against a measured 8.9 (Afanas'ev and Stesmans, 2000), and MgO's barriers on GaN are 2.3 eV for holes and 0.1 for electrons, against a measured 1.2 and 2.8 (Supardan and colleagues, 2019)."], "quench_ps": 13.8, "partly_crystallised": false, "density_g_cm3": 1.816, "optical_permittivity_zz": 1.987, "gap_ev": {"r2scan": 5.495, "hse06": 6.608, "dielectric_dependent_pbe0": 9.657, "dielectric_dependent_pbe0_with_vibrations": 9.069}, "cations": {"P": {"anions_around": 3.929, "median_bond_angstrom": 1.576}, "Si": {"anions_around": 4.286, "median_bond_angstrom": 1.641}}, "largest_force_left_ev_angstrom": 0.085, "structure_from_learned_potential": {"lattice_angstrom": [[13.023, 0.0, 0.0], [0.0, 13.023, 0.0], [0.0, 0.0, 13.023]], "sites_fractional": [["N", 0.7522, 0.9614, 0.4188], ["O", 0.9168, 0.4465, 0.0995], ["O", 0.7891, 0.1409, 0.4709], ["O", 0.33, 0.4344, 0.2453], ["P", 0.0628, 0.8894, 0.0359], ["P", 0.8267, 0.7402, 0.7944], ["P", 0.4111, 0.2003, 0.5728], ["P", 0.384, 0.5723, 0.7036], ["O", 0.274, 0.069, 0.9718], ["O", 0.0586, 0.3321, 0.3879], ["O", 0.3659, 0.3092, 0.6047], ["P", 0.1651, 0.0554, 0.9091], ["O", 0.2248, 0.9457, 0.4802], ["O", 0.3847, 0.6753, 0.9508], ["P", 0.3913, 0.4791, 0.1635], ["Si", 0.7033, 0.3408, 0.1392], ["P", 0.7279, 0.5783, 0.6863], ["O", 0.1272, 0.4044, 0.6833], ["O", 0.2642, 0.4624, 0.5502], ["P", 0.3781, 0.418, 0.548], ["O", 0.8547, 0.778, 0.6833], ["P", 0.8635, 0.4765, 0.2022], ["O", 0.3919, 0.1488, 0.1068], ["P", 0.5217, 0.1457, 0.7038], ["O", 0.0939, 0.5027, 0.2961], ["O", 0.7644, 0.9219, 0.1177], ["P", 0.5452, 0.8946, 0.6153], ["O", 0.9169, 0.4224, 0.2912], ["O", 0.1363, 0.5881, 0.6129], ["O", 0.5347, 0.2085, 0.5978], ["O", 0.8418, 0.7362, 0.0848], ["O", 0.1404, 0.6495, 0.4193], ["O", 0.623, 0.3754, 0.055], ["P", 0.2515, 0.8493, 0.5572], ["O", 0.2733, 0.5269, 0.7302], ["O", 0.0181, 0.6592, 0.0979], ["N", 0.6315, 0.6562, 0.6862], ["O", 0.7513, 0.4418, 0.2001], ["O", 0.5377, 0.548, 0.9682], ["P", 0.3378, 0.0454, 0.0674], ["Si", 0.9287, 0.697, 0.1805], ["Si", 0.5158, 0.4366, 0.0301], ["O", 0.1939, 0.6495, 0.038], ["O", 0.4312, 0.416, 0.4513], ["N", 0.6486, 0.8631, 0.5662], ["O", 0.8331, 0.408, 0.9243], ["O", 0.3767, 0.1566, 0.4772], ["N", 0.1163, 0.8689, 0.1434], ["Si", 0.2644, 0.669, 0.1371], ["O", 0.7134, 0.7894, 0.8127], ["Si", 0.095, 0.6742, 0.5337], ["P", 0.5062, 0.1092, 0.0696], ["O", 0.1962, 0.6505, 0.2418], ["O", 0.9769, 0.6991, 0.5443], ["O", 0.5789, 0.05, 0.7175], ["O", 0.4331, 0.4825, 0.6368], ["O", 0.9094, 0.8187, 0.2215], ["O", 0.5114, 0.4828, 0.1596], ["P", 0.2289, 0.8826, 0.1797], ["P", 0.7384, 0.0788, 0.391], ["O", 0.2242, 0.873, 0.3027], ["O", 0.3624, 0.5974, 0.1444], ["O", 0.0561, 0.6028, 0.9105], ["P", 0.8808, 0.3592, 0.0125], ["O", 0.302, 0.8761, 0.6521], ["O", 0.5548, 0.7063, 0.8666], ["O", 0.9441, 0.9004, 0.0505], ["O", 0.3652, 0.2239, 0.8838], ["Si", 0.8587, 0.7172, 0.5729], ["O", 0.5387, 0.2262, 0.7919], ["N", 0.2878, 0.9846, 0.1537], ["O", 0.8974, 0.7716, 0.8734], ["P", 0.7099, 0.8544, 0.4575], ["P", 0.3019, 0.9045, 0.3919], ["O", 0.9487, 0.1558, 0.8456], ["O", 0.651, 0.8055, 0.3737], ["P", 0.1902, 0.4877, 0.6475], ["O", 0.3921, 0.9601, 0.3595], ["N", 0.9847, 0.2929, 0.001], ["O", 0.081, 0.7884, 0.9685], ["O", 0.8096, 0.7886, 0.4852], ["P", 0.6124, 0.7414, 0.7655], ["P", 0.0155, 0.4337, 0.3754], ["O", 0.0101, 0.6798, 0.2866], ["P", 0.4722, 0.2526, 0.8938], ["P", 0.1061, 0.6194, 0.3098], ["P", 0.8504, 0.8515, 0.1181], ["O", 0.2993, 0.7895, 0.147], ["O", 0.7726, 0.098, 0.2734], ["O", 0.4486, 0.0075, 0.0244], ["O", 0.6614, 0.2639, 0.2243], ["P", 0.0093, 0.208, 0.9231], ["O", 0.3186, 0.802, 0.4612], ["N", 0.0964, 0.9846, 0.9748], ["P", 0.4728, 0.6246, 0.9054], ["O", 0.9851, 0.5101, 0.4532], ["N", 0.5888, 0.0903, 0.147], ["O", 0.707, 0.4695, 0.6944], ["O", 0.387, 0.4263, 0.052], ["O", 0.3842, 0.6734, 0.6571], ["P", 0.0813, 0.6685, 0.9964], ["O", 0.5459, 0.8339, 0.7289], ["O", 0.6215, 0.1115, 0.3629], ["O", 0.1536, 0.7818, 0.5646], ["O", 0.8051, 0.2925, 0.0816], ["O", 0.4003, 0.1365, 0.6796], ["O", 0.1865, 0.043, 0.8008], ["O", 0.4452, 0.5565, 0.8059], ["Si", 0.6552, 0.1406, 0.2425], ["O", 0.8026, 0.6217, 0.781], ["O", 0.8616, 0.5922, 0.2127], ["O", 0.1226, 0.1731, 0.9382], ["O", 0.797, 0.6098, 0.5896], ["O", 0.5036, 0.3619, 0.9175], ["O", 0.5358, 0.1807, 0.9768]]}, "structure_after_r2scan": {"lattice_angstrom": [[13.498, 0.304, 0.081], [0.304, 12.714, 0.257], [0.081, 0.257, 12.416]], "sites_fractional": [["N", 0.7955, 0.9546, 0.3705], ["O", 0.9431, 0.4132, 0.1567], ["O", 0.8515, 0.126, 0.4183], ["O", 0.4684, 0.4455, 0.2682], ["P", 0.0733, 0.8887, 0.0316], ["P", 0.7971, 0.7871, 0.7944], ["P", 0.3667, 0.1711, 0.5977], ["P", 0.3362, 0.5632, 0.6859], ["O", 0.2869, 0.0643, 0.9513], ["O", 0.0152, 0.3057, 0.4251], ["O", 0.3133, 0.2717, 0.645], ["P", 0.1761, 0.0591, 0.8948], ["O", 0.2274, 0.9358, 0.5027], ["O", 0.3799, 0.6708, 0.9416], ["P", 0.4516, 0.4894, 0.16], ["Si", 0.7235, 0.3555, 0.1111], ["P", 0.7343, 0.5953, 0.7138], ["O", 0.0963, 0.4155, 0.7854], ["O", 0.1981, 0.4269, 0.6122], ["P", 0.3049, 0.3841, 0.58], ["O", 0.8372, 0.8032, 0.6751], ["P", 0.8653, 0.4709, 0.2293], ["O", 0.3838, 0.134, 0.1085], ["P", 0.5118, 0.1318, 0.6954], ["O", 0.0774, 0.4724, 0.3334], ["O", 0.7777, 0.9166, 0.1008], ["P", 0.556, 0.9385, 0.5749], ["O", 0.8908, 0.4459, 0.3466], ["O", 0.0981, 0.5851, 0.6596], ["O", 0.486, 0.2026, 0.5904], ["O", 0.8748, 0.737, 0.0611], ["O", 0.1306, 0.6255, 0.4412], ["O", 0.657, 0.4169, 0.0232], ["P", 0.2495, 0.8233, 0.5706], ["O", 0.2483, 0.5329, 0.7666], ["O", 0.0315, 0.6359, 0.0998], ["N", 0.6392, 0.6699, 0.6754], ["O", 0.7616, 0.4326, 0.2064], ["O", 0.5346, 0.5515, 0.8956], ["P", 0.3426, 0.0306, 0.0548], ["Si", 0.9384, 0.6851, 0.1742], ["Si", 0.544, 0.4578, 0.9945], ["O", 0.2011, 0.6502, 0.0441], ["O", 0.3278, 0.3801, 0.4666], ["N", 0.6677, 0.9063, 0.5437], ["O", 0.8898, 0.4793, 0.9685], ["O", 0.3247, 0.1235, 0.5072], ["N", 0.1243, 0.8555, 0.1427], ["Si", 0.2606, 0.6419, 0.1555], ["O", 0.6807, 0.8294, 0.7901], ["Si", 0.0852, 0.6664, 0.5559], ["P", 0.4982, 0.103, 0.0757], ["O", 0.1889, 0.6021, 0.2556], ["O", 0.9728, 0.7112, 0.5478], ["O", 0.5845, 0.0406, 0.678], ["O", 0.3771, 0.4484, 0.6531], ["O", 0.9134, 0.8075, 0.2182], ["O", 0.5337, 0.551, 0.0982], ["P", 0.2305, 0.8668, 0.1851], ["P", 0.7793, 0.0847, 0.3471], ["O", 0.2159, 0.8854, 0.311], ["O", 0.352, 0.5604, 0.1509], ["O", 0.0813, 0.6001, 0.9017], ["P", 0.9173, 0.3831, 0.03], ["O", 0.3008, 0.8304, 0.6714], ["O", 0.5238, 0.7389, 0.8333], ["O", 0.9599, 0.9154, 0.0517], ["O", 0.3775, 0.2516, 0.8751], ["Si", 0.8583, 0.7204, 0.5792], ["O", 0.5452, 0.1965, 0.7888], ["N", 0.2969, 0.9536, 0.1339], ["O", 0.8505, 0.8423, 0.8723], ["P", 0.7334, 0.8737, 0.4475], ["P", 0.2955, 0.9005, 0.4021], ["O", 0.9766, 0.2012, 0.8231], ["O", 0.6996, 0.8778, 0.3289], ["P", 0.15, 0.4864, 0.7154], ["O", 0.3829, 0.9533, 0.3652], ["N", 0.0118, 0.3078, 0.0046], ["O", 0.0753, 0.7839, 0.9645], ["O", 0.7994, 0.7732, 0.4738], ["P", 0.5979, 0.765, 0.7367], ["P", 0.9949, 0.4184, 0.4218], ["O", 0.0091, 0.658, 0.2939], ["P", 0.4834, 0.2584, 0.8884], ["P", 0.0984, 0.5906, 0.3297], ["P", 0.8681, 0.851, 0.1043], ["O", 0.294, 0.7592, 0.1854], ["O", 0.783, 0.1006, 0.2202], ["O", 0.4564, 0.0029, 0.0159], ["O", 0.664, 0.2648, 0.1726], ["P", 0.0343, 0.2345, 0.9118], ["O", 0.3114, 0.786, 0.4629], ["N", 0.1157, 0.9804, 0.9637], ["P", 0.4587, 0.6414, 0.8675], ["O", 0.9852, 0.4932, 0.5091], ["N", 0.5747, 0.0798, 0.1614], ["O", 0.721, 0.4873, 0.7492], ["O", 0.4463, 0.4079, 0.0637], ["O", 0.3036, 0.6255, 0.5911], ["P", 0.0935, 0.6613, 0.9957], ["O", 0.5318, 0.8484, 0.6713], ["O", 0.6653, 0.125, 0.3524], ["O", 0.1473, 0.7714, 0.5744], ["O", 0.8268, 0.3092, 0.0568], ["O", 0.399, 0.0995, 0.7059], ["O", 0.1915, 0.0568, 0.7792], ["O", 0.4201, 0.6063, 0.7519], ["Si", 0.6627, 0.1441, 0.2166], ["O", 0.7868, 0.6639, 0.8074], ["O", 0.8605, 0.5895, 0.2049], ["O", 0.1373, 0.1774, 0.9338], ["O", 0.8132, 0.6095, 0.6175], ["O", 0.5343, 0.3605, 0.8928], ["O", 0.5312, 0.1853, 0.9857]]}, "run_times": ["r²SCAN and HSE06 on the channel's crystal in our DFT code (4 atoms): 11 s on 16 vCPUs (Intel Xeon).", "melt, quench and vibrations of the glass with PET-MAD, 6 runs (115 atoms): 2,274 to 3,278 s each on 4 vCPUs (AMD EPYC).", "r²SCAN relaxation of the glass in our DFT code, 4 runs (115 atoms): 435 to 1,840 s each on 16 vCPUs (Intel Xeon).", "levels of the glass in our DFT code, once with HSE06 and twice with dielectric-dependent PBE0, 4 runs (115 atoms): 357 to 500 s each on 16 vCPUs (Intel Xeon).", "r²SCAN relaxation of the glass in our DFT code, with no result, 2 runs: 2,215 to 2,988 s each on 16 vCPUs (Intel Xeon).", "melt and quench of the insulator on the channel with PET-MAD, 10 runs (295 atoms): 1,268 to 2,234 s each on 16 vCPUs (AMD EPYC).", "r²SCAN relaxation of the stack in our DFT code, 10 runs (385 atoms): 686 to 2,005 s each on 16 vCPUs (Intel Xeon)."]}